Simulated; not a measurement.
{"formula": "LaRuIn", "space_group": "C2/m", "property": "relaxed structure and formation energy", "method": {"name": "r²SCAN", "program": "dft", "known_error": "On alloys and other crystals with few anions or none in our tests, it missed measured formation enthalpies by 0.05 eV per atom and volumes by 1.5% on average. Its competing phases and elements may have used any of our builds. Put on one zero, their energies agreed within 0.13 meV per atom in nine of ten, but about one magnetic run in fifty ended in another state."}, "notes": ["A learned potential took the relaxation's first steps, and DFT finished it. No distortion of lower symmetry was looked for, except any that an order of spins or orbitals brings, so the crystal may be unstable against one.", "The hull is built from a list of measured and predicted phases of these elements, in the same method. Most of those were relaxed by a learned potential and then loosely by DFT, which in a few left the potential's cell as it was.", "In our tests the cohesive energies of 22 transition metals missed by 0.4 eV per atom on average, and a compound carries its elements' errors in proportion.", "The states at the Fermi level are averaged over about 0.1 eV.", "The formation energy is relative to double hcp La, hcp Ru and tetragonal In.", "Our list of phases has no other structure of this formula, so none was compared."], "structure": {"cell": {"a": 12.051, "b": 4.93, "c": 5.038, "beta": 106.7}, "sites": [["La", "4i", 0.1314, 0, 0.3388], ["Ru", "4i", 0.192, 0, 0.8443], ["In", "4i", 0.4148, 0, 0.1878]], "relaxed_in": "r²SCAN", "before_relaxation": {"source": "a calculated one from the Alexandria database", "space_group": "C2/m", "cell": {"a": 11.947, "b": 4.949, "c": 5.089, "beta": 105.57}, "sites": [["La", "4i", 0.1299, 0, 0.3276], ["Ru", "4i", 0.1921, 0, 0.8549], ["In", "4i", 0.4155, 0, 0.1958]]}}, "values": {"formation_energy_eV_per_atom": -0.477, "energy_above_hull_meV_per_atom": 9, "cohesive_energy_eV_per_atom": 4.69, "band_gap_eV": 0.0, "states_at_fermi_level_per_eV_per_atom": 0.63, "unenhanced_sommerfeld_coefficient_mJ_per_K2_per_mol_of_atoms": 1.49, "density_g_per_cm3": 8.22, "volume_Å3_per_atom": 23.9, "magnetic_order": "none", "dimensions_of_bonding": 3, "is_polar": false, "nearest_neighbours_Å": {"La–Ru": 2.44, "Ru–In": 2.74}, "neighbours": {"La": "5 Ru (1 at 2.44, 1 at 2.79 and 3 at 3.55 to 3.74 Å, the nearest two 149° apart), 7 In at 3.51 to 3.71 Å and 4 La (2 at 3.77, 1 at 3.93 and 1 at 3.95 Å)", "Ru": "4 La (1 at 2.44, 1 at 2.79 and 2 at 3.55 Å), 3 In (1 at 2.74 and 2 at 2.76 Å) and 2 Ru at 3.04 Å", "In": "3 Ru (1 at 2.74 and 2 at 2.76 Å), 2 In at 3.17 and 3.23 Å and 6 La (2 at 3.51, 2 at 3.55 and 2 at 3.58 Å)"}, "lowest_mixture_of_other_formulas": [{"formula": "La3Ru2In3", "space_group": "C2/m", "share_of_atoms": 0.889, "formation_energy_eV_per_atom": -0.547, "structure_is_by_analogy": true}, {"formula": "Ru", "share_of_atoms": 0.111}], "energy_above_that_mixture_meV_per_atom": 9}, "notes_on_the_results": {"notes": ["No lower state came from starting with parallel or opposed spins."]}, "run_times": {"relaxation_and_ground_state": ["The learned potential PET-MAD, first guess at the structure, which DFT may not use (6 atoms): 14 s on 4 vCPUs (Intel Xeon).", "r²SCAN single point, 9 runs (6 atoms): from 12 s (60 k-points, spin-polarised) to 27 s (243 k-points, spin-polarised, light settings) on 4 vCPUs (AMD EPYC), summing to 2.7 min.", "r²SCAN single point, 4 runs (12 atoms, 120 k-points, spin-polarised, light settings): 8 to 12 s each on 16 vCPUs (AMD EPYC), summing to 36 s.", "r²SCAN relaxation (6 atoms, 240 k-points, 6 steps): 11 s on 16 vCPUs (AMD EPYC).", "r²SCAN single point with band energies (6 atoms, 360 k-points, bands at 468 k-points): 11 s on 16 vCPUs (AMD EPYC).", "Together these used 27 vCPU-minutes."]}}